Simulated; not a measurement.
{"material": "amorphous Sn₅₄In₂₉Ge₁₇ oxide", "family": "amorphous oxide semiconductors", "design": {"base": "Sn", "second": "Ge", "second_percent": 17, "third": "In", "third_percent": 29, "fourth": null, "fourth_percent": 0}, "nominal_atomic_percent": {"Ge": 5.95, "In": 10.16, "O": 64.97, "Sn": 18.91}, "method": "One cell of this glass, which learned potentials quenched from the melt and DFT then relaxed. One cell's values scatter about the glass's. Springs kept the hot anions from pairing. So fast a quench leaves more disorder than a real glass has, and the composition may really crystallise or unmix. VASP then calculated the cells in r²SCAN+rVV10 at one k-point, without spin. A cell counts as relaxed if no force is over 0.15 eV/Å. A learned potential proposes how the ions follow a strain or a field, and directions in which it slides are pinned. That can leave one cell's modulus a fifth too high. The moduli are Voigt's averages, an upper bound. Neighbours are counted within 1.32 times the cation's usual distance to its three nearest anions, and their means are over the cations. The mean bond length averages each kind of bond's median. The formation energy is from the elements' crystals and molecules, whose runs had their own cutoff and k-meshes, with no correction. The electrons' responses are plain r²SCAN's. ε∞ is from our DFT code, by perturbation theory on a 3×3×3 mesh, with the cells as VASP had relaxed them. The ions' part of κ is VASP's, with Born charges from a finite field at one k-point. The spectrum is VASP's, of independent electrons on a 3×3×3 mesh, with the empty bands raised by HSE06's shift. Tauc's line is fitted where α is 30,000 to 200,000 per cm, and no gap is given where it ends well below the cells' lowest transitions. The index is at 633 nm, from our DFT code's ε∞, with that spectrum's dispersion.", "check_against_measurements": {"summary": "Against measurements on dense films and bulk glasses of oxides and oxynitrides, this method's mean error, and its root-mean-square error in a change, were: density 1% low and 5% (45 cases); Young's modulus 18% low and 21% (29 cases); index 1% high and 3% (34 cases); dielectric constant κ 3% low and 37% (76 cases); Tauc gap 13% low and 23% (31 cases, and 1 with no value). Over amorphous materials of all sorts, they were 1% high and 2% for 50 bond lengths, and 1% high and 13% for 53 coordination numbers. No formation energy or thermal conductivity was compared. Those cases had ε∞ from VASP's finite field at one k-point, so the index and κ with our DFT code's ε∞ haven't been compared with measurements.", "properties": {"density": {"bar": "met", "least_change_taken_as_resolved": "12%"}, "Young's modulus": {"bar": "missed, with an error in a change of 21% (23% among films), against a bar of 11% and 64% for predicting no change", "least_change_taken_as_resolved": "26%"}, "refractive index": {"bar": "missed, with an error in a change of 4.1% among films, against a bar of 3.5% and 19% for predicting no change", "least_change_taken_as_resolved": "7%"}, "dielectric constant κ": {"bar": "missed, with an error in a change of 37% (45% among films), against a bar of 15% and 90% for predicting no change", "least_change_taken_as_resolved": "57%"}, "mean bond length": {"bar": "missed, with an error in a change of 2.7% among films, against a bar of 2% and 22% for predicting no change", "least_change_taken_as_resolved": "4%"}, "mean coordination number": {"bar": "missed, with an error in a change of 13% (15% among films), against a bar of 10% and 69% for predicting no change", "least_change_taken_as_resolved": "17%"}}}, "atoms_in_the_cell": {"Ge": 6, "In": 10, "O": 65, "Sn": 19}, "density_g_per_cm3": 6.538, "youngs_modulus_gpa": 130.039, "mean_coordination": 5.743, "mean_bond_length_angstrom": 2.067, "formation_energy_ev_per_atom": -1.761, "static_dielectric_constant": 15.746, "refractive_index": 2.147, "bulk_modulus_gpa": 121.777, "shear_modulus_gpa": 49.182, "electronic_dielectric_constant": 4.342, "hse06_gap_between_levels_at_gamma_ev": 2.067, "failures": [], "structure_from_the_learned_potential": {"cubic_cell_side_angstrom": 10.756, "positions_angstrom": {"Ge": [[7.641, 9.174, 6.305], [1.764, 5.644, 0.39], [2.564, 10.607, 1.464], [5.996, 4.467, 2.39], [4.753, 10.042, 7.433], [10.437, 9.262, 4.494]], "In": [[3.942, 7.4, 2.16], [7.355, 6.441, 8.086], [2.147, 8.336, 9.568], [10.003, 5.197, 9.458], [8.429, 10.131, 9.432], [9.633, 4.02, 1.539], [1.408, 0.047, 6.718], [0.2, 1.856, 9.57], [1.68, 5.407, 3.903], [9.221, 1.742, 6.481]], "O": [[2.25, 1.921, 7.364], [8.019, 1.166, 8.273], [0.857, 6.665, 10.119], [0.307, 3.742, 8.377], [10.612, 0.916, 7.744], [3.455, 10.138, 6.256], [4.894, 2.301, 6.027], [2.261, 6.909, 7.897], [5.479, 8.567, 4.056], [3.059, 7.007, 4.091], [5.244, 6.039, 8.944], [9.604, 6.6, 7.977], [6.504, 10.434, 10.34], [2.198, 6.15, 1.971], [10.484, 8.556, 2.922], [3.748, 7.59, 0.096], [5.518, 3.37, 3.845], [6.374, 5.519, 0.851], [8.796, 9.329, 7.545], [5.269, 5.931, 3.136], [8.638, 10.565, 2.374], [9.846, 2.272, 2.658], [0.861, 4.115, 0.62], [3.14, 4.75, 10.513], [7.175, 7.455, 6.29], [6.198, 10.117, 6.497], [2.381, 1.102, 4.665], [9.379, 3.126, 10.29], [4.702, 0.635, 8.479], [9.871, 0.333, 10.565], [7.924, 7.436, 2.833], [9.314, 5.853, 0.666], [1.297, 8.957, 5.363], [1.485, 9.407, 0.539], [0.905, 9.096, 8.043], [6.095, 8.332, 1.411], [7.61, 3.63, 2.392], [0.782, 5.65, 5.923], [2.045, 3.207, 2.912], [9.019, 8.675, 0.316], [4.341, 8.753, 8.551], [8.078, 3.507, 6.997], [4.677, 3.755, 1.459], [9.852, 7.756, 5.39], [4.429, 7.535, 6.162], [7.757, 1.931, 4.889], [0.102, 2.816, 5.417], [5.755, 3.467, 8.446], [7.034, 7.822, 9.674], [2.778, 4.11, 5.177], [0.986, 0.23, 2.423], [3.645, 1.367, 1.98], [3.138, 4.261, 7.79], [3.242, 9.403, 2.765], [10.451, 0.221, 4.977], [7.514, 5.359, 4.653], [1.729, 1.398, 0.162], [7.825, 4.936, 9.323], [8.166, 9.565, 4.676], [6.62, 2.609, 0.054], [4.075, 2.482, 10.14], [4.007, 10.305, 0.305], [6.23, 0.607, 2.422], [10.399, 5.21, 3.267], [5.513, 5.175, 6.242]], "Sn": [[5.216, 4.413, 10.244], [6.574, 3.483, 5.677], [5.307, 8.784, 10.316], [5.317, 1.114, 0.468], [7.789, 7.105, 0.73], [7.0, 9.405, 2.932], [0.687, 1.741, 3.77], [7.923, 1.658, 2.922], [1.398, 3.768, 6.718], [7.682, 2.927, 9.068], [4.088, 2.427, 7.958], [10.341, 9.844, 1.301], [3.965, 6.03, 7.432], [5.831, 6.687, 4.911], [2.696, 2.96, 0.92], [0.448, 7.358, 7.026], [3.697, 2.542, 4.294], [3.32, 8.835, 4.745], [9.111, 6.405, 4.076]]}}, "structure_relaxed_by_dft": {"cubic_cell_side_angstrom": 10.741, "positions_angstrom": {"Ge": [[7.647, 9.16, 6.294], [1.758, 5.642, 0.383], [2.555, 10.598, 1.457], [5.991, 4.471, 2.387], [4.752, 10.02, 7.413], [10.368, 9.258, 4.487]], "In": [[3.926, 7.392, 2.153], [7.342, 6.428, 8.068], [2.146, 8.325, 9.552], [9.987, 5.19, 9.447], [8.421, 10.118, 9.416], [9.623, 4.004, 1.535], [1.399, 0.052, 6.713], [0.21, 1.852, 9.563], [1.678, 5.392, 3.897], [9.204, 1.74, 6.466]], "O": [[2.243, 1.913, 7.368], [7.986, 1.156, 8.252], [0.838, 6.666, 10.102], [0.308, 3.742, 8.371], [10.585, 0.922, 7.737], [3.451, 10.135, 6.24], [4.896, 2.297, 6.029], [2.248, 6.891, 7.888], [5.492, 8.578, 4.066], [3.052, 6.994, 4.1], [5.237, 6.044, 8.924], [9.586, 6.588, 7.959], [6.503, 10.418, 10.335], [2.184, 6.15, 1.971], [10.478, 8.536, 2.917], [3.746, 7.561, 0.088], [5.509, 3.372, 3.84], [6.37, 5.518, 0.849], [8.807, 9.311, 7.532], [5.258, 5.939, 3.129], [8.626, 10.544, 2.363], [9.829, 2.259, 2.658], [0.864, 4.101, 0.618], [3.136, 4.752, 10.486], [7.168, 7.442, 6.267], [6.205, 10.108, 6.481], [2.382, 1.094, 4.663], [9.365, 3.111, 10.28], [4.7, 0.627, 8.468], [9.867, 0.334, 10.554], [7.916, 7.418, 2.828], [9.307, 5.843, 0.67], [1.27, 8.95, 5.352], [1.484, 9.381, 0.538], [0.916, 9.095, 8.027], [6.082, 8.314, 1.407], [7.604, 3.626, 2.386], [0.787, 5.646, 5.912], [2.04, 3.202, 2.907], [9.01, 8.653, 0.305], [4.337, 8.733, 8.537], [8.072, 3.515, 6.992], [4.663, 3.771, 1.453], [9.827, 7.726, 5.384], [4.417, 7.55, 6.161], [7.74, 1.927, 4.881], [0.108, 2.816, 5.414], [5.752, 3.464, 8.443], [7.027, 7.819, 9.645], [2.785, 4.102, 5.173], [0.982, 0.225, 2.429], [3.658, 1.37, 1.984], [3.139, 4.254, 7.779], [3.24, 9.394, 2.764], [10.42, 0.237, 4.975], [7.491, 5.335, 4.639], [1.742, 1.382, 0.178], [7.806, 4.93, 9.319], [8.191, 9.549, 4.661], [6.621, 2.592, 0.069], [4.067, 2.467, 10.126], [4.0, 10.282, 0.303], [6.21, 0.603, 2.434], [10.383, 5.183, 3.266], [5.496, 5.175, 6.229]], "Sn": [[5.209, 4.426, 10.226], [6.567, 3.492, 5.669], [5.299, 8.77, 10.302], [5.313, 1.106, 0.471], [7.782, 7.092, 0.718], [6.99, 9.388, 2.92], [0.687, 1.737, 3.767], [7.909, 1.655, 2.913], [1.395, 3.771, 6.714], [7.672, 2.916, 9.064], [4.082, 2.419, 7.956], [10.332, 9.816, 1.294], [3.957, 6.028, 7.415], [5.81, 6.693, 4.903], [2.702, 2.96, 0.921], [0.444, 7.357, 7.013], [3.7, 2.532, 4.291], [3.288, 8.828, 4.739], [9.093, 6.378, 4.067]]}}, "run_times": ["r²SCAN response to a field in our DFT code, 4 runs (100 atoms): 29 to 35 s each on one H100."]}